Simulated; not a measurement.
{"formula": "CoCO3", "space_group": "R-3c", "property": "the thermal expansion, the Grüneisen parameter, and the volume and bulk modulus when warm", "method": {"name": "quasi-harmonic phonons, starting from the crystal as relaxed in r²SCAN+U (U = 2.3 eV on Co)", "program": "The DFT code; the learned potential PET-OMat", "settings": {"functional": "r2SCAN+U", "axes": false}, "run_in": "r²SCAN+U", "by_quantity": ["bulk modulus: r²SCAN+U, Reuss's bound at 300 K", "Grüneisen parameter: r²SCAN+U, quasi-harmonic to first order, at 300 K", "heat capacity: r²SCAN+U, quasi-harmonic to first order, at constant pressure, with the electrons' part, if any, at 300 K", "linear thermal expansion: r²SCAN+U, quasi-harmonic to first order, at 300 K; a mean over directions", "mean linear thermal expansion: r²SCAN+U, quasi-harmonic to first order; a mean over directions"], "in_general": "Phonons at a few wavevectors are calculated with the crystal pulled and pushed, after relaxing it in the chosen functional. Grüneisen's relation gives the expansion, at the volume of 0 K. Further anharmonicity and magnetic disorder are left out. For 50 simple crystals at 300 K, PBEsol and r²SCAN were typically 5–10% off measurement, and one time in ten a quarter off (Adachi, 2009; Corruccini and Gniewek, 1961; others). The DFT code gives the forces and stresses. Our own scripts take the compliance and the phonons by finite differences, and sum over the modes. Learned potentials, on structures that they relaxed, usually guide the choice of wavevectors and swelling.", "caveats": ["Learned potentials only chose its wavevectors and screened its stability.", "This first-order formula was chosen here over the full quasi-harmonic one because it matched measured expansions better, and this crystal may have been among those compared."]}, "values": {"mean_linear_thermal_expansion_at_300_K_by_r²SCAN+U_in_10⁻⁶/K": 9.8, "mean_linear_thermal_expansion_from_300_to_1000_K_by_r²SCAN+U_in_10⁻⁶/K": 11.3, "mean_Grüneisen_parameter_at_300_K_by_r²SCAN+U": 1.34, "thermal_pressure_coefficient_at_300_K_by_r²SCAN+U_in_MPa/K": 3.63, "Reuss_bulk_modulus_at_300_K_by_r²SCAN+U_in_GPa": "120.7 (and 128.2 at 0 K without vibrations)", "heat_capacity_at_constant_pressure_at_300_K_by_r²SCAN+U_in_J/(K·mol_of_atoms)": 15.6, "volume_at_300_K_with_vibrations_by_r²SCAN+U_in_Å³_per_atom": "9.5 (and 9.37 without them)", "mean_linear_thermal_expansion_at_300_K_in_the_full_quasi-harmonic_approximation_by_r²SCAN+U_in_10⁻⁶/K": 10.3, "share_of_the_positive_part_of_the_expansion_at_300_K_that_modes_with_a_negative_Grüneisen_parameter_cancel_by_r²SCAN+U_in_%": 0}, "structure": {"cell": {"a": 4.673, "c": 14.861}, "sites": [["Co", "6b", 0, 0, 0], ["C", "6a", 0, 0, 0.25], ["O", "18e", 0.275, 0, 0.25]], "relaxed_in": "r²SCAN+U (U = 2.3 eV on Co)", "starting_structure": "a measured one from the Crystallography Open Database"}, "notes_on_the_results": {"notes": ["Thermal expansion, quasi-harmonic to first order, in the DFT code with r²SCAN+U. The phonons are frozen waves at one special wavevector, in a supercell of 20 atoms, with the crystal pulled and pushed by up to 0.8%. The wavevectors were chosen by the learned potential PET-OMat, which gives 12.0 × 10⁻⁶/K for the mean coefficient, on a structure that the potential relaxed and DFT didn't. In our tests such a set typically missed a denser one's mean coefficient by 1%, and one time in ten by 4%.", "At 300 K the mean linear coefficient is 9.8 × 10⁻⁶/K. The mean coefficient is 4.0 at 100 K, 8.2 at 200 K, 10.6 at 400 K, 11.1 at 500 K, 11.6 at 700 K, 12.0 at 1000 K and 12.1 at 1300 K, and averages 11.3 from 300 to 1000 K. The modes and the stiffness are kept as at 0 K, so a real crystal's coefficient usually rises further when hot.", "At 300 K the coefficient is the mean Grüneisen parameter, 1.34, times the heat capacity, 2.70 J/(K cm³), over three times the bulk modulus, 123.3 GPa by Reuss's bound, all at the volume that zero-point motion gives at 0 K. The first two multiply to the thermal pressure coefficient, by which the pressure rises at fixed volume: 3.63 MPa/K. The full quasi-harmonic approximation, which lets the crystal soften as it swells and here, as a simplification, takes each frequency as a straight line in the strain, gives 10.3 × 10⁻⁶/K, and in insulators tends to overshoot.", "The lowest third of the modes, at 190 cm⁻¹ on average and with 47% of their kinetic energy on Co, have a Grüneisen parameter of 1.26, and add 4.6 × 10⁻⁶/K to the mean coefficient. For the middle third (403 cm⁻¹, 80% on O) those are 1.71 and 5.0, and for the highest (1117 cm⁻¹, 54% on O) 0.25 and 0.2. In our test, a finer set of wavevectors typically moved such a parameter by under 0.1, but by up to 0.4, and a frequency by up to 6%. Modes with a negative Grüneisen parameter cancel under 1% of what the rest adds.", "Zero-point motion changes the static crystal's volume by +0.95%, and warming to 300 K by a further +0.50%, which makes 9.50 Å³ per atom. That takes the bulk modulus from the static crystal's 128.2 GPa to 120.7. The heat capacity at 300 K is 15.4 J/(K·mol of atoms) at constant volume, and 15.6 at constant pressure.", "The calculated modes' frequencies follow, in cm⁻¹ at the volume of 0 K, with each one's Grüneisen parameter under an even pressure in brackets. At q = (0, 1/2, 1): 131 (0.63), 133 (1.46), 165 (0.94), 168 (1.15), 176 (0.96), 196 (1.71), 220 (1.15), 223 (1.67), 242 (1.59), 245 (1.45), 273 (1.55), 282 (2.20), 303 (1.53), 333 (2.22), 342 (2.06), 343 (1.34), 345 (1.79), 369 (2.34), 711 (0.35), 726 (0.42), 734 (0.41), 734 (0.42), 853 (−0.05), 858 (−0.03), 1088 (0.33), 1091 (0.34), 1403 (0.34), 1431 (0.35), 1460 (0.38), 1517 (0.35). Here q is in the reciprocal axes of the conventional cell.", "In DFT the crystal is stable at the wavevectors that were calculated, near the volume that zero-point motion gives it, and hasn't been tested elsewhere. It is stable throughout the zone in the learned potential PET-OMat, on a structure that the potential relaxed and DFT didn't. Left out are defects, melting and other changes of phase, and any anharmonicity beyond the modes' shift with strain. The spins keep their order at 0 K, so what its loss does to the volume, which makes Invar and other magnets shrink, is left out too."], "on_the_method": {"caveats": ["The wavevectors were chosen by the learned potential PET-OMat, which gives 12.0 × 10⁻⁶/K for the mean coefficient, on a structure that the potential relaxed and DFT didn't. In our tests such a set typically missed a denser one's mean coefficient by 1%, and one time in ten by 4%.", "For the middle third (403 cm⁻¹, 80% on O) those are 1.71 and 5.0, and for the highest (1117 cm⁻¹, 54% on O) 0.25 and 0.2. In our test, a finer set of wavevectors typically moved such a parameter by under 0.1, but by up to 0.4, and a frequency by up to 6%."]}}, "run_times": {"this_calculation": ["The learned potential PET-OMat, relaxation, and quasi-harmonic phonons in supercells (10-atom unit cell): 50 s on 4 vCPUs (AMD EPYC).", "r²SCAN+U single point, 10 runs (10 atoms, 245 k-points, spin-polarised): 44 to 70 s each on 4 vCPUs (Intel Xeon), summing to 9.9 min.", "r²SCAN+U single point, 20 runs (20 atoms, 72 k-points, spin-polarised): 35 s to 1.9 min each on 16 vCPUs, summing to 16 min.", "Together these used 4.9 vCPU-hours."]}}